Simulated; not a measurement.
{"formula": "Bi3GaO6", "space_group": "Cmc2_1", "property": "Pockels effect", "method": {"name": "r²SCAN perturbation theory for χ⁽²⁾, the Raman tensors, the Born charges and the vibrations at Γ, in a clamped cell at 0 K and at low optical frequency", "program": "The DFT code, with our own scripts for combining those by Veithen, Gonze and Ghosez's formula", "known_error": "In our tests of χ⁽²⁾, from which the electrons' part follows, on 17 crystals with gaps over 1.5 eV in r²SCAN, a main entry was typically 15% from the one measured with infrared light and at worst 3 times it, in NaNO₂, and small entries were far rougher."}, "notes": ["The electrons' response keeps r²SCAN's own gap, which is about 3.1 eV on its k-mesh, though a mesh can miss the band edges. The electrons' part of r doesn't rest on the vibrations, and is given for its own best directions.", "Where a cation has a lone pair, as Pb, Bi and Sn can, r²SCAN can greatly overstate the polar distortion, as it did in PbTiO₃ and Sn₂P₂S₆.", "The tests that give the known error had no compound of Bi.", "The values leave out spin–orbit coupling.", "The remaining notes are on the crystal's structure and ground state.", "With spin–orbit coupling a gap in r²SCAN is usually too narrow, so it needn't be nearer the real one than the gap without."], "caution": "Some of these results are doubtful; see the notes after them.", "structure": {"cell": {"a": 9.516, "b": 11.87, "c": 5.447}, "sites": [["Bi", "4a", 0, 0.1005, 0], ["Bi", "8b", 0.1917, 0.3828, -0.0135], ["Ga", "4a", 0, 0.3047, 0.5409], ["O", "4a", 0, 0.276, 0.2131], ["O", "4a", 0, 0.4395, 0.7151], ["O", "8b", 0.1494, 0.0334, 0.2598], ["O", "8b", 0.1634, 0.2492, 0.6943]], "relaxed_in": "r²SCAN", "starting_structure": "a calculated one from the Alexandria database"}, "values": {"largest_r_pm_per_V": null, "largest_n3r_pm_per_V": null, "largest_n3r_over_the_permittivity_along_the_field_pm_per_V": null, "largest_electrons_part_pm_per_V": 0.81, "refractive_indices_for_light_polarised": {"along a": 2.411, "along b": 2.336, "along c": 2.364}}, "ground_state": {"method": "r²SCAN", "program": "dft", "energy_above_hull_meV_per_atom": 58, "magnetic_order": "none"}, "notes_on_the_results": {"notes": ["No r is given. A vibration at Γ is imaginary, at 93i cm⁻¹, so in r²SCAN the crystal would distort, unless zero-point motion or heat holds it. The ions' response is given only at a minimum. That vibration's kinetic energy is 71% O and 23% Bi. Moving the atoms along the vibration at 93i cm⁻¹ would lower the space group to Cc.", "The remaining notes are on the crystal's structure and ground state.", "Without spin–orbit coupling, a wide gap in r²SCAN of an oxide of Bi is typically within about 10% of the measured edge of absorption."]}, "run_times": {"this_property": ["r²SCAN DFPT Raman tensors and χ⁽²⁾ with their ground state (20 atoms, 12 k-points, 80-point k-mesh for the density and further k-points of its own for the field's response): 2.9 min on 16 vCPUs (AMD EPYC).", "r²SCAN DFPT Γ-point phonons, permittivity and Born charges with their ground state (20 atoms, 32 k-points, further k-points of its own for the field's response): 81 s on 16 vCPUs (Intel Xeon).", "Together these used 68 vCPU-minutes."]}}